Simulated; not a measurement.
{"formula": "TaPt3", "space_group": "P2_1/m", "property": "relaxed structure and ground state", "method": {"name": "PBEsol", "program": "VASP 6.6.1", "in_general": "The crystal is relaxed with density functional theory in VASP, a plane-wave PAW code, using PBEsol, a GGA functional, with spin. DFT starts from a learned potential's guess (PET-MAD or PET-OMat) where that lies near the starting structure, and from the starting structure too where the guess goes far. A few collinear magnetic orders are tried wherever a moment survives, and the relaxation keeps the starting symmetry unless such an order lowers it. All this is at 0 K, for perfectly ordered crystals, without zero-point energy, spin–orbit coupling, a Hubbard U or long-range dispersion forces. VASP gives the energies, forces and stresses, and our own optimiser moves the atoms and the cell, with the stress corrected for the finite cutoff."}, "structure": {"cell": {"a": 4.87, "b": 5.536, "c": 9.277, "beta": 100.63}, "sites": [["Ta", "2e", 0.1211, 0.25, 0.3773], ["Ta", "2e", 0.2879, 0.25, 0.8729], ["Pt", "2e", 0.7074, 0.25, 0.128], ["Pt", "2e", 0.891, 0.25, 0.624], ["Pt", "4f", 0.2082, 0.0013, 0.1229], ["Pt", "4f", 0.3801, -0.0012, 0.6258]], "relaxed_in": "PBEsol", "starting_structure": "a measured one from the Crystallography Open Database", "before_relaxation": {"space_group": "P2_1/m", "cell": {"a": 4.869, "b": 5.537, "c": 9.267, "beta": 100.59}, "sites": [["Ta", "2e", 0.125, 0.25, 0.375], ["Ta", "2e", 0.2917, 0.25, 0.875], ["Pt", "2e", 0.7083, 0.25, 0.125], ["Pt", "2e", 0.875, 0.25, 0.625], ["Pt", "4f", 0.2083, 0, 0.125], ["Pt", "4f", 0.375, 0, 0.625]]}}, "values": {"volume_Å3_per_atom": 15.37, "density_g_per_cm3": 20.7, "formation_energy_eV_per_atom": -0.742, "band_gap_eV": 0.0, "magnetic_order": "none"}, "measured": ["Measured at an unlisted temperature: a = 4.869 Å, b = 5.537 Å, c = 9.267 Å and β = 100.59° (Transactions of the Metallurgical Society of AIME 233, 855, 1965; COD 1523695). The relaxed volume is 0.1% larger. In the measured cell, the relaxed fractional coordinates put every atom within 0.08 Å of its measured place."], "notes_on_the_results": {"notes": ["Relaxed TaPt₃: space group P2_1/m, 16 atoms in the primitive cell, 15.37 Å³ per atom, 20.70 g/cm³", "Neighbours: Ta1 has 12 Pt at 2.73 to 2.83 Å [anticuboctahedron]. Ta2 has 12 Pt at 2.72 to 2.83 Å [cuboctahedron]. Pt1 has 8 Pt (2 at 2.77, 2 at 2.79 and 4 at 2.81 Å) and 4 Ta (3 at 2.77 and 1 at 2.83 Å) [cuboctahedron]. Pt2 has 4 Ta (1 at 2.72, 1 at 2.73 and 2 at 2.77 Å) and 8 Pt (2 at 2.76, 2 at 2.81 and 4 at 2.85 Å) [anticuboctahedron]. Pt3 has 8 Pt at 2.75 to 2.85 Å and 4 Ta (2 at 2.79, 1 at 2.81 and 1 at 2.83 Å) [cuboctahedron]. Pt4 has 8 Pt at 2.75 to 2.85 Å and 4 Ta (2 at 2.79 and 2 at 2.80 Å) [anticuboctahedron]. The shortest Ta–Ta distance is 3.90 Å.", "Formation energy: −0.742 eV per atom, from bcc Ta (space group Im-3m) and fcc Pt (space group Fm-3m).", "Magnetism: no moments. No lower state came from starting with parallel spins.", "Band gap (PBEsol): none, so it is a metal. The density of states at the Fermi level, averaged over about 0.1 eV, is 0.35 per eV per atom."]}, "run_times": {"this_calculation": ["The learned potential PET-MAD, first guess at the structure, which DFT may not use (16 atoms): 11 s on 4 vCPUs (AMD EPYC).", "VASP, PBEsol single point, 4 runs (16 atoms): from 54 s (108 k-points, light settings) to 2.7 min (192 k-points) on 32 vCPUs, summing to 6.9 min.", "The learned potential PET-OMat, finite-difference Hessian to precondition DFT's relaxation (16 atoms): 9 s on 4 vCPUs (Intel Xeon).", "VASP, PBEsol relaxation (16 atoms, 90 k-points, 9 steps): 14 min on 32 vCPUs (AMD EPYC).", "VASP, PBEsol single point with band energies (16 atoms, 192 k-points, bands at 168 k-points): 7.1 min on 32 vCPUs (AMD EPYC).", "Together these used 15 vCPU-hours."]}}